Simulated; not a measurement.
{"formula": "NiAgSn2", "space_group": "P-3m1", "property": "relaxed structure and formation energy", "method": {"name": "r²SCAN", "program": "dft", "known_error": "On alloys and other crystals with few anions or none in our tests, it missed measured formation enthalpies by 0.05 eV per atom and volumes by 1.5% on average. Its competing phases and elements may have used any of our builds. Put on one zero, their energies agreed within 0.13 meV per atom in nine of ten, but about one magnetic run in fifty ended in another state."}, "notes": ["A learned potential took the relaxation's first steps, and DFT finished it. No distortion of lower symmetry was looked for, except any that an order of spins or orbitals brings, so the crystal may be unstable against one.", "The values with spin–orbit coupling rest on a further run, with no atom moved. All the others leave it out.", "The hull is built from a list of measured and predicted phases of these elements, in the same method. Most of those were relaxed by a learned potential and then loosely by DFT, which in a few left the potential's cell as it was.", "In our tests the cohesive energies of 22 transition metals missed by 0.4 eV per atom on average, and a compound carries its elements' errors in proportion.", "The states at the Fermi level are averaged over about 0.1 eV.", "The formation energy is relative to ferromagnetic fcc Ni, fcc Ag and grey Sn.", "Our list of phases has no other structure of this formula, so none was compared.", "r²SCAN puts grey tin, the reference for Sn, about 0.1 eV per atom too far below white tin, the metal (against the real difference in Mehl et al., arXiv:2010.07168). So a metal's formation energy can be about 0.1 eV too high for each Sn atom, as our fit to measured intermetallics also finds, with a wide scatter. That changes its energy above the hull only where elemental Sn is a competing phase."], "values": {"formation_energy_eV_per_atom": -0.064, "energy_above_hull_meV_per_atom": 41, "cohesive_energy_eV_per_atom": 3.57, "band_gap_eV": 0.0, "states_at_fermi_level_per_eV_per_atom": 0.38, "unenhanced_sommerfeld_coefficient_mJ_per_K2_per_mol_of_atoms": 0.9, "density_g_per_cm3": 8.46, "volume_Å3_per_atom": 19.82, "magnetic_order": "none", "formation_energy_with_spin_orbit_eV_per_atom": -0.062, "band_gap_with_spin_orbit_eV": 0.0, "states_at_fermi_level_with_spin_orbit_per_eV_per_atom": 0.38, "dimensions_of_bonding": 3, "is_polar": false, "nearest_neighbours_Å": {"Ni–Sn": 2.61, "Ni–Ag": 2.71}, "neighbours": {"Ni": "6 Sn at 2.61 Å and 2 Ag at 2.71 Å", "Ag": "2 Ni at 2.71 Å and 6 Sn at 2.88 Å", "Sn": "3 Ni at 2.61 Å, 3 Ag at 2.88 Å and 3 Sn at 3.21 Å"}, "lowest_mixture_of_other_formulas": [{"formula": "NiSn", "space_group": "P6_3/mmc", "share_of_atoms": 0.5, "formation_energy_eV_per_atom": -0.21}, {"formula": "Ag", "share_of_atoms": 0.25}, {"formula": "Sn", "share_of_atoms": 0.25}], "energy_above_that_mixture_meV_per_atom": 41}, "structure": {"cell": {"a": 4.106, "c": 5.429}, "sites": [["Ni", "1a", 0, 0, 0], ["Ag", "1b", 0, 0, 0.5], ["Sn", "2d", "1/3", "2/3", 0.1992]], "relaxed_in": "r²SCAN", "before_relaxation": {"source": "a calculated one, made by putting other elements into a structure from the Materials Project or the Crystallography Open Database and relaxing it with the learned potential PET-OMat", "space_group": "P-3m1", "cell": {"a": 4.197, "c": 5.364}, "sites": [["Ni", "1a", 0, 0, 0], ["Ag", "1b", 0, 0, 0.5], ["Sn", "2d", "1/3", "2/3", 0.1991]]}}, "notes_on_the_results": {"notes": ["The relaxed crystal is itself among the listed phases, one built by analogy with a form of NiAuSn₂.", "No lower state came from starting with parallel or opposed spins."]}, "run_times": {"relaxation_and_ground_state": ["The learned potential PET-OMat, first guess at the structure, which DFT may not use (4 atoms): 6 s on 4 vCPUs (Intel Xeon).", "r²SCAN single point, 8 runs: from 4 s (4 atoms, 525 k-points, light settings) to 12 s (8 atoms, 243 k-points, spin-polarised, light settings) on 4 vCPUs (AMD EPYC), summing to 56 s.", "r²SCAN single point, 2 runs (8 atoms, 288 k-points, spin-polarised, light settings): 10 to 11 s each on 16 vCPUs (AMD EPYC).", "r²SCAN relaxation (4 atoms, 525 k-points, 5 steps): 9 s on 4 vCPUs (AMD EPYC).", "r²SCAN relaxation (4 atoms, 3,072 k-points, 5 steps): 14 s on 16 vCPUs (AMD EPYC).", "r²SCAN single point with band energies (4 atoms, 700 k-points, bands at 304 k-points): 13 s on 4 vCPUs (AMD EPYC).", "r²SCAN single point with density of states (4 atoms, 2,112 k-points): 22 s on 4 vCPUs (AMD EPYC).", "r²SCAN+SOC single point with density of states (4 atoms, 2,112 k-points): 19 s on 16 vCPUs (Intel Xeon).", "Together these used 21 vCPU-minutes."]}}